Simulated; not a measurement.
{"material": "Pt(001) on Ti₅Si₃(10−10) (Mn₅Si₃ structure)", "family": "metal films on ceramics with which they would react", "design": {"metal": "Pt(001)", "substrate": "Ti5Si3(10-10)"}, "interface": "Pt(001) on Ti₅Si₃(10−10) (Mn₅Si₃ structure)", "metal_structure": "fcc", "model": "A clean film on a clean face, at 0 K. It is strained to a common cell with at least six of its atoms to a layer, and never to a smaller one or a multiple of that, even where the two lattices match, so it usually meets the face at many different sites. The work of adhesion is the work to part them, or twice the metal's surface energy if that is less. The contact angle follows from it by the Young–Dupré equation.", "method": "r²SCAN+rVV10 with PAW at 450 eV, in the DFT code. The learned potential PET-MAD searched for the face's reconstruction and the film's placing, and DFT relaxed the lowest that it found, with the ceramic's lower half held and the film's outer layers rigid. There is no dipole correction. Each material's crystal and surface energy, and an insulator's band edges, were calculated once beforehand, and aren't among this design's timed runs.", "check_against_measurements": {"summary": "This method failed its check. On 45 pairs that would react, changes in the work of adhesion were 1.3 J/m² from those of liquid drops, mostly read at second hand, where 0.45 was allowed and predicting none gives 0.94. Under half of the large changes had the right sign. The drops' works were divided by 0.78, for temperature. A real drop lies on the products of its reaction, while this film lies on the unreacted crystal. The angle was not scored, and the height and any barrier are unchecked.", "properties": {}}, "known_limit": "The work to part is the strained film's, while the metal's surface energy is the unstrained one. The contact angle, the cap on the work of adhesion and any interface energy therefore mix the two, and may be biased where the strain changes the film's area by over 5%, as it does in this cell. The size of that bias wasn't calculated.", "work_of_adhesion_J_per_m2": 5.0, "work_to_part_J_per_m2": 5.42, "work_to_part_before_sides_relax_J_per_m2": 5.93, "work_to_part_by_PET_MAD_J_per_m2": 4.83, "given_back_as_sides_relax_J_per_m2": {"film": 0.38, "ceramic": 0.14}, "contact_angle_degrees": 0, "metal_surface_energy_J_per_m2": 2.5, "ceramic_surface_energy_mean_of_both_faces_J_per_m2": 2.5, "first_layer_above_highest_ceramic_atom_angstrom": 1.66, "first_layer_to_nearest_ceramic_atom": {"Pt–Si": {"least_angstrom": 2.27, "mean_angstrom": 2.51, "film_atoms": 16, "film_atoms_near_the_least": 10, "near_means_within_angstrom": 0.35}, "Pt–Ti": {"least_angstrom": 2.55, "mean_angstrom": 2.67, "film_atoms": 16, "film_atoms_near_the_least": 16, "near_means_within_angstrom": 0.35}}, "in_the_top_angstrom_of_a_cell_of_the_bare_face": "2 Si and 4 Ti", "area_angstrom2": 113.7, "film_principal_strains": [-0.0256, -0.0535], "angle_as_laid_between_film_shortest_in_plane_bond_and_face_shortest_repeat_degrees": 44.2, "k_mesh": [4, 2, 1], "crystals": ["Ti₅Si₃ is indexed in P63/mcm, with a = 7.432 Å, c = 5.100 Å, as DFT relaxed it. It started from the Crystallography Open Database's entry 1541130, which PET-MAD relaxed first."], "structure_relaxed_by_PET_MAD": {"cell_angstrom": [[-7.432, 0.0, 0.0], [0.0, -15.301, 0.0], [0.0, 0.0, 30.505]], "elements": ["Si", "Si", "Si", "Si", "Si", "Si", "Ti", "Ti", "Ti", "Ti", "Ti", "Ti", "Ti", "Ti", "Ti", "Ti", "Ti", "Ti", "Si", "Si", "Si", "Ti", "Ti", "Ti", "Ti", "Ti", "Ti", "Si", "Si", "Si", "Ti", "Ti", "Ti", "Ti", "Ti", "Ti", "Ti", "Ti", "Ti", "Ti", "Ti", "Ti", "Si", "Si", "Si", "Si", "Si", "Si", "Si", "Si", "Si", "Si", "Si", "Si", "Ti", "Ti", "Ti", "Ti", "Ti", "Ti", "Ti", "Ti", "Ti", "Ti", "Ti", "Ti", "Si", "Si", "Si", "Ti", "Ti", "Ti", "Ti", "Ti", "Ti", "Si", "Si", "Si", "Ti", "Ti", "Ti", "Ti", "Ti", "Ti", "Ti", "Ti", "Ti", "Ti", "Ti", "Ti", "Si", "Si", "Si", "Si", "Si", "Si", "Pt", "Pt", "Pt", "Pt", "Pt", "Pt", "Pt", "Pt", "Pt", "Pt", "Pt", "Pt", "Pt", "Pt", "Pt", "Pt", "Pt", "Pt", "Pt", "Pt", "Pt", "Pt", "Pt", "Pt", "Pt", "Pt", "Pt", "Pt", "Pt", "Pt", "Pt", "Pt", "Pt", "Pt", "Pt", "Pt", "Pt", "Pt", "Pt", "Pt", "Pt", "Pt", "Pt", "Pt", "Pt", "Pt", "Pt", "Pt", "Pt", "Pt", "Pt", "Pt", "Pt", "Pt", "Pt", "Pt", "Pt", "Pt", "Pt", "Pt", "Pt", "Pt", "Pt", "Pt"], "positions_angstrom": [[-5.969, -8.927, 5.5], [-5.969, -3.827, 5.5], [-5.969, -14.028, 5.5], [-1.464, -6.376, 5.5], [-1.464, -1.276, 5.5], [-1.464, -11.476, 5.5], [-3.716, -10.202, 5.896], [-3.716, -5.102, 5.896], [-3.716, -0.001, 5.896], [-3.718, -7.652, 5.88], [-3.718, -2.551, 5.88], [-3.718, -12.752, 5.88], [-6.492, -6.379, 6.388], [-6.492, -1.279, 6.388], [-6.492, -11.48, 6.388], [-0.942, -8.924, 6.388], [-0.942, -3.824, 6.388], [-0.942, -14.024, 6.388], [-4.537, -6.38, 8.013], [-4.537, -1.28, 8.013], [-4.537, -11.48, 8.013], [-5.578, -8.928, 8.05], [-5.578, -3.828, 8.05], [-5.578, -14.028, 8.05], [-1.857, -6.374, 8.05], [-1.857, -1.273, 8.05], [-1.857, -11.474, 8.05], [-2.897, -8.922, 8.013], [-2.897, -3.822, 8.013], [-2.897, -14.023, 8.013], [-0.925, -8.924, 9.636], [-0.925, -3.824, 9.636], [-0.925, -14.025, 9.636], [-6.508, -6.376, 9.636], [-6.508, -1.275, 9.636], [-6.508, -11.476, 9.636], [-3.716, -10.201, 10.157], [-3.716, -5.1, 10.157], [-3.716, -0.0, 10.157], [-3.716, -7.65, 10.16], [-3.716, -2.55, 10.16], [-3.716, -12.751, 10.16], [-1.457, -6.375, 10.553], [-1.457, -1.275, 10.553], [-1.457, -11.476, 10.553], [-5.974, -8.926, 10.553], [-5.974, -3.825, 10.553], [-5.974, -14.026, 10.553], [-2.254, -8.919, 11.943], [-2.254, -3.828, 11.944], [-2.279, -14.025, 11.932], [-5.155, -6.373, 11.933], [-5.179, -1.268, 11.944], [-5.18, -11.478, 11.945], [-0.001, -10.199, 12.324], [0.022, -5.093, 12.33], [-0.022, -0.003, 12.33], [0.022, -7.654, 12.33], [0.0, -2.549, 12.324], [-0.022, -12.745, 12.33], [-2.761, -6.376, 12.862], [-2.797, -1.284, 12.86], [-2.798, -11.47, 12.86], [-4.634, -8.933, 12.86], [-4.633, -3.816, 12.862], [-4.671, -14.024, 12.864], [-0.743, -6.374, 14.446], [-0.823, -1.324, 14.486], [-0.825, -11.425, 14.486], [-1.862, -8.896, 14.498], [-1.864, -3.854, 14.5], [-1.948, -14.027, 14.454], [-5.489, -6.373, 14.456], [-5.571, -1.244, 14.499], [-5.572, -11.503, 14.5], [-6.609, -8.975, 14.485], [-6.609, -3.772, 14.486], [-6.691, -14.023, 14.447], [-4.639, -9.01, 16.116], [-4.639, -3.731, 16.12], [-4.778, -14.022, 16.072], [-2.658, -6.369, 16.068], [-2.793, -1.359, 16.122], [-2.794, -11.381, 16.122], [-0.0, -10.197, 16.732], [0.135, -5.124, 16.586], [-0.134, 0.031, 16.584], [0.134, -7.62, 16.584], [-0.0, -2.546, 16.733], [-0.134, -12.774, 16.586], [-4.995, -6.373, 16.852], [-5.266, -1.144, 16.974], [-5.267, -11.604, 16.977], [-2.165, -8.788, 16.974], [-2.164, -3.956, 16.977], [-2.437, -14.021, 16.848], [-8.911, -6.374, 18.464], [-7.565, -4.11, 18.925], [-9.603, -10.413, 18.617], [-7.563, -8.64, 18.922], [-6.105, -6.374, 18.849], [-11.182, -4.909, 18.449], [-8.769, -14.024, 18.85], [-7.308, -11.758, 18.926], [-5.267, -9.986, 18.623], [-11.183, -7.839, 18.449], [-9.606, -17.636, 18.626], [-7.309, -16.287, 18.921], [-5.96, -14.021, 18.47], [-11.12, -12.562, 18.45], [-5.272, -18.064, 18.622], [-11.121, -15.486, 18.448], [-11.176, -6.37, 20.891], [-9.373, -4.461, 20.873], [-11.151, -10.192, 20.926], [-9.368, -8.274, 20.872], [-7.514, -6.366, 21.064], [-5.565, -4.461, 20.872], [-11.125, -14.021, 20.892], [-9.306, -12.109, 20.872], [-7.434, -10.194, 21.097], [-5.568, -8.276, 20.871], [-11.154, -17.842, 20.928], [-9.302, -15.928, 20.875], [-7.358, -14.016, 21.063], [-5.497, -12.114, 20.871], [-7.434, -17.844, 21.096], [-5.502, -15.923, 20.87], [-9.291, -6.366, 23.042], [-7.433, -4.453, 23.042], [-9.291, -10.191, 23.042], [-7.433, -8.279, 23.042], [-5.575, -6.366, 23.042], [-11.149, -4.453, 23.042], [-9.291, -14.016, 23.042], [-7.433, -12.104, 23.042], [-5.575, -10.191, 23.042], [-11.149, -8.279, 23.042], [-9.291, -17.842, 23.042], [-7.433, -15.929, 23.042], [-5.575, -14.016, 23.042], [-11.149, -12.104, 23.042], [-5.575, -17.842, 23.042], [-11.149, -15.929, 23.042], [-11.149, -6.366, 25.005], [-9.291, -4.453, 25.005], [-11.149, -10.191, 25.005], [-9.291, -8.279, 25.005], [-7.433, -6.366, 25.005], [-5.575, -4.453, 25.005], [-11.149, -14.016, 25.005], [-9.291, -12.104, 25.005], [-7.433, -10.191, 25.005], [-5.575, -8.279, 25.005], [-11.149, -17.842, 25.005], [-9.291, -15.929, 25.005], [-7.433, -14.016, 25.005], [-5.575, -12.104, 25.005], [-7.433, -17.842, 25.005], [-5.575, -15.929, 25.005]]}, "structure_relaxed_by_DFT": {"cell_angstrom": [[-7.432, 0.0, 0.0], [0.0, -15.301, 0.0], [0.0, 0.0, 30.505]], "elements": ["Si", "Si", "Si", "Si", "Si", "Si", "Ti", "Ti", "Ti", "Ti", "Ti", "Ti", "Ti", "Ti", "Ti", "Ti", "Ti", "Ti", "Si", "Si", "Si", "Ti", "Ti", "Ti", "Ti", "Ti", "Ti", "Si", "Si", "Si", "Ti", "Ti", "Ti", "Ti", "Ti", "Ti", "Ti", "Ti", "Ti", "Ti", "Ti", "Ti", "Si", "Si", "Si", "Si", "Si", "Si", "Si", "Si", "Si", "Si", "Si", "Si", "Ti", "Ti", "Ti", "Ti", "Ti", "Ti", "Ti", "Ti", "Ti", "Ti", "Ti", "Ti", "Si", "Si", "Si", "Ti", "Ti", "Ti", "Ti", "Ti", "Ti", "Si", "Si", "Si", "Ti", "Ti", "Ti", "Ti", "Ti", "Ti", "Ti", "Ti", "Ti", "Ti", "Ti", "Ti", "Si", "Si", "Si", "Si", "Si", "Si", "Pt", "Pt", "Pt", "Pt", "Pt", "Pt", "Pt", "Pt", "Pt", "Pt", "Pt", "Pt", "Pt", "Pt", "Pt", "Pt", "Pt", "Pt", "Pt", "Pt", "Pt", "Pt", "Pt", "Pt", "Pt", "Pt", "Pt", "Pt", "Pt", "Pt", "Pt", "Pt", "Pt", "Pt", "Pt", "Pt", "Pt", "Pt", "Pt", "Pt", "Pt", "Pt", "Pt", "Pt", "Pt", "Pt", "Pt", "Pt", "Pt", "Pt", "Pt", "Pt", "Pt", "Pt", "Pt", "Pt", "Pt", "Pt", "Pt", "Pt", "Pt", "Pt", "Pt", "Pt"], "positions_angstrom": [[-5.969, -8.927, 5.5], [-5.969, -3.827, 5.5], [-5.969, -14.028, 5.5], [-1.464, -6.376, 5.5], [-1.464, -1.276, 5.5], [-1.464, -11.476, 5.5], [-3.716, -10.202, 5.896], [-3.716, -5.102, 5.896], [-3.716, -0.001, 5.896], [-3.718, -7.652, 5.88], [-3.718, -2.551, 5.88], [-3.718, -12.752, 5.88], [-6.492, -6.379, 6.388], [-6.492, -1.279, 6.388], [-6.492, -11.48, 6.388], [-0.942, -8.924, 6.388], [-0.942, -3.824, 6.388], [-0.942, -14.024, 6.388], [-4.537, -6.38, 8.013], [-4.537, -1.28, 8.013], [-4.537, -11.48, 8.013], [-5.578, -8.928, 8.05], [-5.578, -3.828, 8.05], [-5.578, -14.028, 8.05], [-1.857, -6.374, 8.05], [-1.857, -1.273, 8.05], [-1.857, -11.474, 8.05], [-2.897, -8.922, 8.013], [-2.897, -3.822, 8.013], [-2.897, -14.023, 8.013], [-0.925, -8.924, 9.636], [-0.925, -3.824, 9.636], [-0.925, -14.025, 9.636], [-6.508, -6.376, 9.636], [-6.508, -1.275, 9.636], [-6.508, -11.476, 9.636], [-3.716, -10.201, 10.157], [-3.716, -5.1, 10.157], [-3.716, -0.0, 10.157], [-3.716, -7.65, 10.16], [-3.716, -2.55, 10.16], [-3.716, -12.751, 10.16], [-1.457, -6.375, 10.553], [-1.457, -1.275, 10.553], [-1.457, -11.476, 10.553], [-5.974, -8.926, 10.553], [-5.974, -3.825, 10.553], [-5.974, -14.026, 10.553], [-2.254, -8.92, 11.943], [-2.254, -3.832, 11.943], [-2.283, -14.027, 11.934], [-5.15, -6.374, 11.934], [-5.179, -1.268, 11.942], [-5.179, -11.482, 11.942], [-0.0, -10.2, 12.32], [0.027, -5.096, 12.328], [-0.028, -0.004, 12.328], [0.028, -7.654, 12.327], [-0.0, -2.55, 12.32], [-0.028, -12.747, 12.327], [-2.764, -6.375, 12.862], [-2.8, -1.287, 12.851], [-2.799, -11.464, 12.851], [-4.633, -8.936, 12.851], [-4.634, -3.813, 12.851], [-4.669, -14.025, 12.862], [-0.738, -6.376, 14.431], [-0.829, -1.339, 14.472], [-0.829, -11.413, 14.472], [-1.872, -8.887, 14.482], [-1.872, -3.864, 14.482], [-1.962, -14.027, 14.446], [-5.47, -6.375, 14.447], [-5.561, -1.236, 14.482], [-5.561, -11.514, 14.482], [-6.603, -8.989, 14.472], [-6.604, -3.762, 14.472], [-6.695, -14.025, 14.431], [-4.65, -9.021, 16.144], [-4.651, -3.73, 16.144], [-4.805, -14.026, 16.042], [-2.63, -6.376, 16.039], [-2.784, -1.368, 16.142], [-2.783, -11.381, 16.143], [-0.001, -10.201, 16.701], [0.142, -5.135, 16.549], [-0.145, 0.035, 16.547], [0.142, -7.616, 16.548], [-0.003, -2.55, 16.701], [-0.145, -12.786, 16.548], [-4.959, -6.376, 16.845], [-5.282, -1.136, 16.96], [-5.281, -11.616, 16.959], [-2.152, -8.784, 16.96], [-2.153, -3.968, 16.959], [-2.475, -14.025, 16.843], [-8.914, -6.377, 18.385], [-7.577, -4.13, 18.879], [-9.562, -10.436, 18.577], [-7.576, -8.623, 18.876], [-6.103, -6.376, 18.807], [-11.169, -4.89, 18.433], [-8.768, -14.027, 18.807], [-7.298, -11.781, 18.879], [-5.312, -9.968, 18.58], [-11.17, -7.864, 18.434], [-9.564, -17.619, 18.578], [-7.299, -16.275, 18.876], [-5.958, -14.028, 18.387], [-11.134, -12.542, 18.434], [-5.312, -18.088, 18.577], [-11.133, -15.511, 18.432], [-11.192, -6.373, 20.836], [-9.381, -4.476, 20.815], [-11.151, -10.195, 20.858], [-9.378, -8.266, 20.813], [-7.516, -6.37, 20.997], [-5.572, -4.458, 20.818], [-11.113, -14.023, 20.836], [-9.3, -12.109, 20.818], [-7.436, -10.197, 21.022], [-5.574, -8.286, 20.818], [-11.152, -17.846, 20.858], [-9.298, -15.936, 20.818], [-7.356, -14.021, 20.997], [-5.492, -12.125, 20.815], [-7.436, -17.848, 21.022], [-5.495, -15.918, 20.812], [-9.294, -6.369, 22.961], [-7.436, -4.457, 22.961], [-9.294, -10.194, 22.961], [-7.436, -8.282, 22.961], [-5.578, -6.369, 22.961], [-11.152, -4.457, 22.961], [-9.294, -14.02, 22.961], [-7.436, -12.107, 22.961], [-5.578, -10.194, 22.961], [-11.152, -8.282, 22.961], [-9.294, -17.845, 22.961], [-7.436, -15.932, 22.961], [-5.578, -14.02, 22.961], [-11.152, -12.107, 22.961], [-5.578, -17.845, 22.961], [-11.152, -15.932, 22.961], [-11.152, -6.369, 24.924], [-9.294, -4.457, 24.924], [-11.152, -10.194, 24.924], [-9.294, -8.282, 24.924], [-7.436, -6.369, 24.924], [-5.578, -4.457, 24.924], [-11.152, -14.02, 24.924], [-9.294, -12.107, 24.924], [-7.436, -10.194, 24.924], [-5.578, -8.282, 24.924], [-11.152, -17.845, 24.924], [-9.294, -15.932, 24.924], [-7.436, -14.02, 24.924], [-5.578, -12.107, 24.924], [-7.436, -17.845, 24.924], [-5.578, -15.932, 24.924]]}, "work_of_adhesion_is_capped": "The calculated work to part is larger than the metal's own work of cohesion, so the work of adhesion is the latter. The work to part is the interface's, and a margin of under about 0.1 J/m² doesn't settle which would break first.", "notes_on_the_results": {"warnings": ["By PET-MAD's energies of known phases, these two would react, by 0.64 eV an atom. This is their contact before any new phase has grown."]}, "run_times": ["search of a film's placings with PET-MAD (160 atoms): 192 s on 16 vCPUs (AMD EPYC).", "r²SCAN+rVV10 relaxation of a slab, 5 runs (64 to 160 atoms): 46 to 1,441 s each on 16 vCPUs (AMD EPYC, Intel Xeon)."]}